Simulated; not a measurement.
{"subject": "BP with Si on 1.56% of the B sites (6.7×10²⁰ cm⁻³)", "series": ["Dopants on 1.56% of the B sites of BP (6.7×10²⁰ cm⁻³)", "Si on B in BP"], "host": {"name": "BP", "space_group": "F-43m", "conventional_vectors_ang": {"a": [4.536, 0.0, 0.0], "b": [0.0, 4.536, 0.0], "c": [0.0, 0.0, 4.536]}, "about": "Its lattice was relaxed beforehand in our DFT code, with r²SCAN.", "conduction_edge_at": "0.82 of the way from Γ to X", "valence_edge_at": "Γ"}, "cell": {"about": "One neutral dopant in a periodic cell with the undoped lattice, so the dopants form an ordered array, all of them substitutional, with no pairs, clusters or compensating defects. It doesn't show whether so much can be dissolved, or how much of it would be active in a real sample. In particular, one neutral dopant can't form a negative DX centre by taking another's electron.", "formula": "B63P64Si", "nearest_dopants_apart_ang": 12.8, "vectors_ang": [[0.0, 9.072, 9.072], [9.072, 0.0, 9.072], [9.072, 9.072, 0.0]]}, "structure": {"method": "r²SCAN in VASP 6.6.1 (our patched build), on a k-mesh of 3×3×3, through Γ, with our own optimiser. PBEsol first relaxed 6 starts with no symmetry in a cell of 64 atoms: the dopant on its site, with its neighbours moved out or in, with a bond broken in either of two ways, and shaken. r²SCAN then relaxed the lowest few there, each with the symmetry that it nearly had, and the best once more with no symmetry and a bond stretched. The lowest, and up to three others that might be lower at this concentration, were then relaxed in this cell. A form with less symmetry is taken only if it's lower by about 0.03 eV. In r²SCAN, a dopant whose valence differs from the replaced atom's began with a moment, and unless one is given lost it, or was lower without it. A hybrid's own relaxation, which wasn't run, might trap a carrier that this leaves free.", "site": "B site, beside 4 P", "point_group": "-43m", "keeps_the_site's_symmetry": true, "dopant's_move_ang": 0.0, "bonds_ang": ["P 2.162", "P 2.162", "P 2.162", "P 2.162"], "the_replaced_atom's_bonds_ang": ["P 1.964", "P 1.964", "P 1.964", "P 1.964"], "atoms_near_the_dopant_ang": ["Si 0.000 0.000 0.000", "P 1.248 -1.248 -1.248", "P -1.248 -1.248 1.248", "P 1.248 1.248 1.248", "P -1.248 1.248 -1.248", "B -2.301 -2.301 -0.007", "B -2.301 -0.007 -2.301", "B -0.007 -2.301 -2.301", "B 2.301 2.301 -0.007", "B 2.301 -0.007 2.301", "B 0.007 -2.301 2.301", "B 0.007 2.301 -2.301", "B -0.007 2.301 2.301", "B -2.301 0.007 2.301", "B -2.301 2.301 0.007", "B 2.301 0.007 -2.301", "B 2.301 -2.301 0.007", "P -1.134 1.134 3.412", "P -3.412 1.134 1.134", "P -1.134 3.412 1.134", "P -1.134 -3.412 -1.134", "P 3.412 1.134 -1.134", "P 1.134 -3.412 1.134", "P 3.412 -1.134 1.134", "P -1.134 -1.134 -3.412", "P 1.134 1.134 -3.412", "P 1.134 -1.134 3.412", "P -3.412 -1.134 -1.134", "P 1.134 3.412 -1.134"]}, "lattice_strain": {"method": "r²SCAN in VASP 6.6.1 (our patched build): the doped cell's stress, less the undoped cell's and corrected for the plane waves' cutoff and the forces left on its atoms, over the host's stiffness. This is the strain that would free the cell, to first order, averaged over the dopant's orientations. It includes the free carriers' own effect. The bands below are at the undoped lattice, and the gap's further change is the undoped host's under this strain, in r²SCAN.", "known_error": "Against measured lattices, for 17 dopants in Si, Ge, diamond, GaAs, GaSb and two oxides, the median error in the strain over the dopants' density was 0.25 Å³, or 9%, with every sign right, which passed our check. In those oxides, Nb's in SrTiO₃ was 1% too large, and Sn's in In₂O₃ 37% too small. It has no layered host.", "mean_linear_strain_percent": 0.252, "linear_strain_over_the_dopants'_density_ang3": 3.76, "gap's_further_change_eV": 0.01}, "bands": {"method": "Each method is a self-consistent run in VASP 6.6.1 (our patched build) on the structure above, with a Gaussian smearing of 0.08 eV and no spin–orbit coupling. Our own script unfolds its orbitals by projecting them on the host's Bloch states. A doped cell's band edge is where most of the weight of the host's edge state has gone, so the dopant's own states may lie in the gap beyond it. Where the dopant splits degenerate states, an edge or valley is the mean of those that fold onto one k-point of the cell. Changes are from the same cell with no dopant, and an edge's own shift is against the mean potential at the cores of the host's atoms beyond the dopant's neighbours. A share on an atom is that of the weight within all the atoms' spheres. Carriers count as free where over half of their orbital (or 35%, if that gives a whole number of them) lies on the host's few states nearest the edge, or nearly all on its nearest dozen, and the edge itself holds some. Two filled orbitals that share one such state evenly count as one. The plane waves reach 330 eV, with the PAW files B_GW, P_GW and Si_GW. The undoped host's Fermi surface for that many carriers comes from fine k-meshes of its primitive cell, in the same method, at 0 K, and gives the rigid bands' values. The unfolded band's shift and slope at 2 pairs of k-points then give the values with the dopant, and those with the same carriers in a uniform background in its place. Those points lie away from the array's Bragg planes, on HSE06's surface for the nearest of 0.5, 1, 2 or 3 carriers in the cell. An ordered array also slows an orbital just by mixing in the host's states that it folds nearby, as a random alloy wouldn't. So the slope is divided by that which the same mixture of up to 14 of the nearest would have in the rigid bands. The Fermi level and the edges keep the array's repulsion between those states, except among nearly level ones, whose mean is taken. The optical mass is ne²/ε₀ωp², with ωp unscreened, so a measured plasma edge lies lower by about √ε∞. It has no enhancement by phonons. None of these functionals has the carriers' dynamical screening, which narrows a real doped crystal's gap, and only the hybrid has part of their exchange. The array folds host states near the conduction edge onto each other, and the dopant's self-consistent potential mixes them. The scattering potential is the root-mean-square matrix element between those that first become nearly level, about 0.04 eV from the edge and 0.69 Å⁻¹ apart, times the cell's volume. Where a second band is nearly level at the same wavevector, the mean includes the element with it too, which may be zero by symmetry. In the Born approximation the rate of scattering between them goes as its square. It isn't a mobility, and says nothing of scattering between other states. It's left out where the dopant mixes them strongly with further levels.", "known_error": "The masses missed our check against measured plasma energies: for 10 pairs of host and dopant, HSE06's median error was 32%, and the meta-GGAs' 19 to 34%. In HSE06, Mo in In₂O₃ got no mass, and counts as a miss. P in Ge was within 1%, Sn in In₂O₃ about 10% too light, C in GaAs 45% too heavy, and Nb in SrTiO₃ 65% too light. Two labs' masses for Al in ZnO themselves differ by a factor of 1.8. The rise of the absorption edge, or of the Fermi level over the valence edge, missed our check: for 10 donors in oxides and GaN, HSE06's was always above the measured one, by a median of 0.24 eV, or 82%, and the meta-GGAs' by 0.23 to 0.29 eV. It had the right order in 39 of the 41 pairs of one lab's samples that differ by over 0.05 eV. The gap's narrowing by carriers missed our check: for Si in β-Ga₂O₃ and Zn in GaAs, HSE06 gave only about 12% of that inferred from measurements, and the meta-GGAs about 5%. In our tests on F in ZnO and Al in Si, a cutoff of 620 eV with finer grids moved the meta-GGAs' change of gap, Fermi level and mass by at most 1%. For Al in 54 atoms of Si, a finer k-mesh moved HSE06's by 3%, 1% and under 1%. The array's shape matters. For 147 dopants in two shapes of cell, scaled to one concentration, r²SCAN's change of gap differed by a median of 0.012 eV (28% of it), and for one in ten by over 0.04 eV, or more than its own size. Between two shapes of cell, for 120 donors and acceptors in r²SCAN, the dopant's effect on the Fermi level differed by a median of 0.006 eV (2% of its depth), and for one in ten by over 0.04 eV (9%). Its effect on the mass differed by under 4% of the mass for nine in ten.", "HSE06, a screened hybrid": {"k_mesh": "2×2×2, through Γ", "spin": "It was run without spin.", "outcome": "Each dopant gives 1 free electron to the host's conduction band, or 6.7×10²⁰ cm⁻³.", "undoped_gap_eV": 1.963, "gap_change_eV": -0.066, "conduction_edge": {"shift_eV": -0.091, "weight_kept_percent": 98, "on_the_dopant_percent": 2.2}, "valence_edge": {"shift_eV": -0.025, "weight_kept_percent": 100, "on_the_dopant_percent": 0.5}, "free_electrons": {"with_the_dopant": {"fermi_level_above_the_conduction_edge_eV": 0.197, "fermi_level_above_the_valence_edge_eV": 2.094, "optical_mass_in_electron_masses": 0.371, "unscreened_plasma_energy_eV": 1.58}, "undoped_in_a_uniform_background": {"gap_change_eV": -0.021, "fermi_level_above_the_conduction_edge_eV": 0.201, "optical_mass_in_electron_masses": 0.366, "unscreened_plasma_energy_eV": 1.59}, "undoped_with_rigid_bands": {"fermi_level_above_the_conduction_edge_eV": 0.2, "optical_mass_in_electron_masses": 0.368, "unscreened_plasma_energy_eV": 1.58, "states_at_the_fermi_level_per_eV_cm3": 5.2e+21}}, "band_at_the_fermi_surface": {"slope_over_the_undoped_band's": 0.99, "at_each_pair_of_k_points": [0.99, 1.0], "with_only_the_seven_nearest_put_down_to_the_array": 0.99, "with_the_array's_own_slowing": 0.97, "weight_kept_percent": 97, "on_the_dopant_percent": 2.5, "mostly_in_its_shell": "s", "on_the_replaced_atom_when_undoped_percent": 0.6}, "scattering_potential_for_electrons_eV_ang3": 17.0}, "r²SCAN, a meta-GGA": {"k_mesh": "6×6×6, through Γ", "spin": "It was run without spin.", "outcome": "Each dopant gives 1 free electron to the host's conduction band, or 6.7×10²⁰ cm⁻³.", "undoped_gap_eV": 1.411, "gap_change_eV": -0.046, "conduction_edge": {"shift_eV": -0.072, "weight_kept_percent": 98, "on_the_dopant_percent": 2.1}, "valence_edge": {"shift_eV": -0.025, "weight_kept_percent": 100, "on_the_dopant_percent": 0.5}, "free_electrons": {"with_the_dopant": {"fermi_level_above_the_conduction_edge_eV": 0.19, "fermi_level_above_the_valence_edge_eV": 1.555, "optical_mass_in_electron_masses": 0.379, "unscreened_plasma_energy_eV": 1.56}, "undoped_in_a_uniform_background": {"gap_change_eV": -0.005, "fermi_level_above_the_conduction_edge_eV": 0.193, "optical_mass_in_electron_masses": 0.374, "unscreened_plasma_energy_eV": 1.57}, "undoped_with_rigid_bands": {"fermi_level_above_the_conduction_edge_eV": 0.193, "optical_mass_in_electron_masses": 0.374, "unscreened_plasma_energy_eV": 1.57, "states_at_the_fermi_level_per_eV_cm3": 5.2e+21}, "rigid_bands'_change_with_spin_orbit_coupling": {"fermi_level's_depth_eV": 0.0, "optical_mass_percent": 0}}, "band_at_the_fermi_surface": {"slope_over_the_undoped_band's": 0.99, "at_each_pair_of_k_points": [0.98, 0.99], "with_only_the_seven_nearest_put_down_to_the_array": 0.99, "with_the_array's_own_slowing": 0.97, "weight_kept_percent": 97, "on_the_dopant_percent": 2.3, "mostly_in_its_shell": "s", "on_the_replaced_atom_when_undoped_percent": 0.6}, "scattering_potential_for_electrons_eV_ang3": 13.0}, "TASK, a meta-GGA made for band gaps": {"k_mesh": "6×6×6, through Γ", "spin": "It was run without spin.", "outcome": "Each dopant gives 1 free electron to the host's conduction band, or 6.7×10²⁰ cm⁻³.", "undoped_gap_eV": 1.479, "gap_change_eV": -0.049, "conduction_edge": {"shift_eV": -0.074, "weight_kept_percent": 98, "on_the_dopant_percent": 1.9}, "valence_edge": {"shift_eV": -0.025, "weight_kept_percent": 100, "on_the_dopant_percent": 0.5}, "free_electrons": {"with_the_dopant": {"fermi_level_above_the_conduction_edge_eV": 0.197, "fermi_level_above_the_valence_edge_eV": 1.626, "optical_mass_in_electron_masses": 0.354, "unscreened_plasma_energy_eV": 1.61}, "undoped_in_a_uniform_background": {"gap_change_eV": -0.01, "fermi_level_above_the_conduction_edge_eV": 0.199, "optical_mass_in_electron_masses": 0.35, "unscreened_plasma_energy_eV": 1.62}, "undoped_with_rigid_bands": {"fermi_level_above_the_conduction_edge_eV": 0.199, "optical_mass_in_electron_masses": 0.35, "unscreened_plasma_energy_eV": 1.62, "states_at_the_fermi_level_per_eV_cm3": 4.9e+21}}, "band_at_the_fermi_surface": {"slope_over_the_undoped_band's": 0.99, "at_each_pair_of_k_points": [0.98, 0.99], "with_only_the_seven_nearest_put_down_to_the_array": 0.99, "with_the_array's_own_slowing": 0.98, "weight_kept_percent": 98, "on_the_dopant_percent": 2.1, "mostly_in_its_shell": "s", "on_the_replaced_atom_when_undoped_percent": 0.6}, "scattering_potential_for_electrons_eV_ang3": 15.0}, "LAK, a meta-GGA made for gaps and bonding": {"k_mesh": "6×6×6, through Γ", "spin": "It was run without spin.", "outcome": "Each dopant gives 1 free electron to the host's conduction band, or 6.7×10²⁰ cm⁻³.", "undoped_gap_eV": 1.768, "gap_change_eV": -0.051, "conduction_edge": {"shift_eV": -0.076, "weight_kept_percent": 98, "on_the_dopant_percent": 2.2}, "valence_edge": {"shift_eV": -0.025, "weight_kept_percent": 100, "on_the_dopant_percent": 0.5}, "free_electrons": {"with_the_dopant": {"fermi_level_above_the_conduction_edge_eV": 0.184, "fermi_level_above_the_valence_edge_eV": 1.901, "optical_mass_in_electron_masses": 0.381, "unscreened_plasma_energy_eV": 1.56}, "undoped_in_a_uniform_background": {"gap_change_eV": -0.005, "fermi_level_above_the_conduction_edge_eV": 0.188, "optical_mass_in_electron_masses": 0.375, "unscreened_plasma_energy_eV": 1.57}, "undoped_with_rigid_bands": {"fermi_level_above_the_conduction_edge_eV": 0.188, "optical_mass_in_electron_masses": 0.376, "unscreened_plasma_energy_eV": 1.57, "states_at_the_fermi_level_per_eV_cm3": 5.4e+21}}, "band_at_the_fermi_surface": {"slope_over_the_undoped_band's": 0.99, "at_each_pair_of_k_points": [0.98, 0.99], "with_only_the_seven_nearest_put_down_to_the_array": 0.99, "with_the_array's_own_slowing": 0.97, "weight_kept_percent": 97, "on_the_dopant_percent": 2.4, "mostly_in_its_shell": "s", "on_the_replaced_atom_when_undoped_percent": 0.6}, "scattering_potential_for_electrons_eV_ang3": 13.0}, "agreement": "The methods agree on the number of free carriers. At the undoped lattice the gap narrows in HSE06, r²SCAN, TASK and LAK. Against the rigid bands', the optical mass changes by no more than 8% in HSE06, r²SCAN, TASK and LAK."}, "repeat_in_a_second_code": {"method": "This case was drawn to be run in PBEsol in both VASP and Quantum ESPRESSO 7.5 (PseudoDojo's norm-conserving potentials, at 90 Ry), on the same structure and k-points. That tests the programs and potentials, and not the functional or our unfolding, since both take VASP's weights. Nor are these strains predictions, as the atoms aren't at rest in PBEsol.", "gap_change_eV": {"VASP": -0.046, "Quantum ESPRESSO": -0.047, "difference_percent": -2}, "conduction_band's_slope_over_the_undoped_one's": {"VASP": 0.985, "Quantum ESPRESSO": 0.985, "difference_percent": 0}, "scattering_potential_for_electrons_eV_ang3": {"VASP": 14, "Quantum ESPRESSO": 14, "difference_percent": 0}, "linear_strain_over_the_dopants'_density_ang3": {"VASP": 3.68, "Quantum ESPRESSO": 3.66, "difference_percent": -1}}, "run_times": ["PBEsol bands of the doped cell in Quantum ESPRESSO (128 atoms): 2,188 s on 32 vCPUs (AMD EPYC).", "PBEsol bands of the undoped cell in Quantum ESPRESSO (128 atoms): 2,548 s on 32 vCPUs (AMD EPYC)."]}